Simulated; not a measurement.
{"property": "capture of carriers at a defect's level", "host": "monoclinic HfO₂", "formula": "HfO2", "space_group": "P2_1/c", "defect": "Al on a site of Hf next to N on a site of O", "symbol": "Al_Hf–N_O", "level": "(+2/+1)", "lies_on": "site 2 of O's 2 kinds (3 Hf at a mean 2.08 Å in the crystal)", "method": "Every value is calculated by DFT, and not measured, in our plane-wave PAW DFT code. Each is under its method's name: the screened hybrid HSE06; DD-r²SCAN, which is r²SCAN with a share of 1/ε∞ = 0.22 of unscreened exact exchange; the middle-range hybrid HISS; or plain r²SCAN, whose gap is too narrow. The cell has 144 sites, on r²SCAN's lattice, with one mean-value k-point and smooth cutoffs centred on 510 eV (HSE06 and HISS) and 540 eV (DD-r²SCAN and r²SCAN). Each charge's start came from a search of many sites, shapes and spins in r²SCAN and HSE06, on an earlier build. HSE06 relaxed those starts. To find two states that a downhill path joins, one charge's structure is then given the other charge and relaxed. Each method relaxed both states at those spins, and followed each along the line through the minima, with closed shells kept unpolarised. Lower electronic states were searched for at both minima's structures, and not at the other points. The points take a looser SCF tolerance than the default, which moved a test's energy by under 0.2 meV. Where the carrier leaves its orbital on the defect, the difference of the two curves is extended as a straight line. Levels have Kumagai and Oba's correction (Phys. Rev. B 89, 195205), and count from that method's own band edges. The ions beyond the cell are added, as a second vibration that a point charge displaces, to the relaxation energies, Huang–Rhys factors, light, barriers and cross-sections. Cross-sections follow Alkauskas, Yan and Van de Walle (Phys. Rev. B 90, 075202), on each method's anharmonic curves. All take HSE06's electron–phonon coupling with the bands within 26 meV of the edge, uncorrected for the cell's charge, and a point charge's Sommerfeld factor at HSE06's harmonic mean mass. That analysis is by our own code. There is no spin–orbit coupling, dispersion term, vibrational entropy or narrowing of the gap by vibrations.", "lab_check": {"result": "This kind missed most of the marks that were set before it was compared with measurements. Only its levels passed. The figures are HSE06's, mostly for Si, Ge and GaN, and no gate oxide or silicon nitride was checked.", "levels": "Passed in HSE06 and DD-r²SCAN, and missed in the other two. 55 of 57 were found, and missed by 0.13 eV on average (10% of the gap), and by up to 0.67. DD-r²SCAN's missed by 0.13, HISS's by 0.18 and r²SCAN's by 0.28. Differences within a host missed by 0.14 eV, which is 90% of their mean size, though those over 0.2 eV had the right sign in 93% of pairs. The only three in oxides (Ga₂O₃ and ZnO) were all about 0.4 eV too shallow (34 to 71% of their depth). HSE06's gaps of GaN and AlN are 8% too narrow, and the other hybrids' 5 to 16% too wide. Oxides' gaps may be further off.", "relaxation_energies": "Missed. 20 were too large by 0.17 eV on average (53% of the measured mean), as an offset and not a factor, and the other hybrids' were larger still. In GaN about 0.07 eV of that comes from how the measured ones are defined. Changes within a host were good to 28%, and those over 0.1 eV had the right sign in 96% of pairs. Ten phonon energies were 37% too low, largely as they leave out the ions beyond the cell.", "light": "Missed. All 16 energies were too low, by 0.45 eV on average (17%; DD-r²SCAN's missed by 12% and HISS's by 11%) and by up to 1.3 in ZnO, though changes over 0.2 eV within a host all had the right sign. Ten widths in GaN were within 11% on average, but their order was unreliable.", "cross_sections": "Missed badly. 30 of 44 got a value. The 16 that release under three times their relaxation energy were off by a median factor of 10, and by up to 10⁵. The other 14 were off by a median factor of about 6,000, and by up to 10¹⁰ or more, nearly all too low, as were all 7 at attractive centres.", "barriers": "Missed. The cross-sections' own had a value for only 11, which missed by 0.02 eV on average, or as much as their size. Of the 16 classical barriers on the curves, 8 were under 0.1 eV, and the rest were 0.12 to 2.3 eV. So a high barrier or a small cross-section here doesn't show that the real capture is slow."}, "known_error": "A random sample, of 69 levels of 25 defects, was repeated in HSE06 in a cell about twice as large, at one k-point. In gaps over 2 eV the levels moved by 0.3% of the gap on average, the relaxation energies by 1.5% of their mean and the barriers by 5% of theirs. In narrower gaps those were 1.3%, 7% and 27%, the last mostly in a few cases. Cross-sections typically moved under twofold, but at worst by over 10⁵ (in Ge). By the later, fuller set of those repeats, about one in nine distances between the minima, and one in seven Huang–Rhys factors, moved by 10% or more. Searching 26 crossings in all coordinates changed their barriers by about 20% of their mean, and lowered 5 by over 0.1 eV. In a small cell, VASP's HSE06 repeated 172 sums of the two relaxation energies to 0.3% of their mean in the wider gaps, and to 0.5% in the narrower. In one more it ended in another electronic state, and was 55% higher. A barrier that rests on an extended curve is rough. Searching 61 defects again, with three times the random moves, found a lower state at 7 of their 183 stable charges (4%).", "definitions": "Q is the mass-weighted distance along the straight line from the higher charge's minimum (x = 0) to the lower's (x = 1). A charge's relaxation energy is its energy at the other's structure above its own minimum. Its phonon energy is from the cell's curvature along Q about that minimum, and its Huang–Rhys factor counts the phonons in its relaxation. A barrier on the curves is the least classical energy at which the two states meet, with the carrier at its band's edge. Tunnelling or a crossing off the line can make a real activation energy far lower, and a repulsive centre's field adds to it. Marcus's is (released − λ)²/4λ, for the mean relaxation energy λ, where the two are within twofold. A capture is inverted if it releases more than the final charge's relaxation energy. Light's energies are vertical ones, between the level and that band's edge. They're given where they lie in the gap and both charges keep the carrier on the defect, and don't show that it glows. A width is at half height, for a Gaussian. It takes one vibration along the line for all those in the cell, and so is narrower than they would give wherever soft and stiff ones both take part. A cross-section is for direct capture by many phonons alone, into one final structure, and is the coefficient over √(3kT/m), with the density-of-states mass. It leaves out capture through excited or hydrogen-like states, other vibrations, Auger capture and light, so a real one can be far larger. The carrier is taken to be in its band, though many oxides trap holes by themselves. A host's atom between the sites, with an empty site beside it, has sometimes just swung aside by about 1 Å, with its bonds whole. A small v is a vacancy.", "notes_with_values_in_HSE06_unless_they_name_another_method": ["In this host HSE06 traps a hole with no defect, about 0.11 eV from its band's edge. So a defect binds one only by as much as its level is deeper than that.", "Some of these results are doubtful; see the notes after them."], "band_gap_eV": {"HSE06": 5.72, "DD-r²SCAN": 6.58, "HISS": 6.58, "r²SCAN": 4.59}, "level_above_valence_band_eV": {"HSE06": 5.33, "DD-r²SCAN": 5.85, "HISS": 6.09, "r²SCAN": 4.47}, "distance_between_the_minima_u½Å": {"HSE06": 2.63, "DD-r²SCAN": 2.75, "HISS": 2.76, "r²SCAN": 2.33}, "longest_move_of_an_atom_Å": {"HSE06": 0.19, "DD-r²SCAN": 0.2, "HISS": 0.2, "r²SCAN": 0.17}, "part_of_each_relaxation_energy_from_ions_beyond_the_cell_eV": 0.28, "states": [{"charge": 2, "net_spin_μB": 0, "structure_in_HSE06": "One Al lies 0.73 Å from a 7-fold site of Hf, with 4 O at 1.82 to 1.90 Å and 1 N at 1.89 Å. One N lies between the sites, with 2 O at 1.41 to 1.43 Å, 1 Al at 1.89 Å and 1 Hf at 2.43 Å. A 3-fold site of O is empty, 2.62 Å from the Al and 1.53 Å from the N. Those two atoms are 1.89 Å apart.", "relaxation_energy_eV": {"HSE06": 1.09, "DD-r²SCAN": 1.18, "HISS": 1.22, "r²SCAN": 0.9}, "phonon_energy_meV": {"HSE06": 31, "DD-r²SCAN": 31, "HISS": 32, "r²SCAN": 31}, "Huang_Rhys_factor": {"HSE06": 29.0, "DD-r²SCAN": 32.0, "HISS": 33.0, "r²SCAN": 24.0}}, {"charge": 1, "net_spin_μB": 1, "structure_in_HSE06": "One Al lies 0.73 Å from a 7-fold site of Hf, with 4 O at 1.82 to 1.90 Å and 1 N at 1.89 Å. One N lies between the sites, with 2 O at 1.40 to 1.44 Å, 1 Al at 1.89 Å and 1 Hf at 2.43 Å. A 3-fold site of O is empty, 2.62 Å from the Al and 1.55 Å from the N. Those two atoms are 1.89 Å apart.", "relaxation_is_a_rough_one_from_an_extended_curve_in": "HSE06, DD-r²SCAN, HISS and r²SCAN", "relaxation_energy_eV": {"HSE06": 0.8, "DD-r²SCAN": 0.93, "HISS": 0.96, "r²SCAN": 0.71}, "phonon_energy_meV": {"HSE06": 27, "DD-r²SCAN": 29, "HISS": 29, "r²SCAN": 22}, "Huang_Rhys_factor": {"HSE06": 22.0, "DD-r²SCAN": 26.0, "HISS": 27.0, "r²SCAN": 23.0}}], "electron_capture": {"reaction": "Al_Hf–N_O(+2) + e⁻ → Al_Hf–N_O(+1)", "centre": "attractive", "energy_released_eV": {"HSE06": 0.38, "DD-r²SCAN": 0.73, "HISS": 0.48, "r²SCAN": 0.11}, "barrier_rests_on_an_extended_curve_in": "HSE06, DD-r²SCAN, HISS and r²SCAN", "barrier_on_the_curves_eV": {"HSE06": 0.06, "DD-r²SCAN": 0.01, "HISS": 0.06}, "Marcus's_barrier_eV": {"HSE06": 0.08, "DD-r²SCAN": 0.03, "HISS": 0.08, "r²SCAN": 0.15}, "absorbed_light_that_frees_the_carrier_eV": {"HSE06": 1.47, "DD-r²SCAN": 1.92, "HISS": 1.7, "r²SCAN": 1.01}, "doubts_on_the_cross_section": "A value over 2.7e-14 cm² passes what s-wave scattering allows at 300 K, so it only shows that the capture is very fast.", "direct_multiphonon_cross_section_at_300_K_cm²": {"HSE06": 3.6e-13, "DD-r²SCAN": 2.1e-12, "HISS": 3e-13, "r²SCAN": 1.7e-14}, "its_range_among_the_hybrids_in_decades": 0.8, "in_HSE06": {"coupling_eV_per_u½Å": 0.085, "coupling_taken_at": "Al_Hf–N_O(+1)", "Sommerfeld_factor_at_300_K": 21.0, "coefficient_at_300_K_cm³_per_s": 3.4e-06, "cross_section_cm²": {"150 K": 4.6e-13, "450 K": 3.2e-13}, "its_activation_energy_near_300_K_eV": -0.01}}, "hole_capture": {"reaction": "Al_Hf–N_O(+1) + h⁺ → Al_Hf–N_O(+2)", "centre": "repulsive", "energy_released_eV": {"HSE06": 5.33, "DD-r²SCAN": 5.85, "HISS": 6.09, "r²SCAN": 4.47}, "barrier_on_the_curves_eV": {"HSE06": "over 2.5", "DD-r²SCAN": "over 2.5", "HISS": "over 2.5", "r²SCAN": "over 2.5"}, "Marcus's_barrier_eV": {"HSE06": "over 2.5", "DD-r²SCAN": "over 2.5", "HISS": "over 2.5", "r²SCAN": "over 2.5"}, "emitted_light_eV": {"HSE06": 4.25, "DD-r²SCAN": 4.66, "HISS": 4.88, "r²SCAN": 3.57}, "its_width_at_0_K_eV": {"HSE06": 0.54, "DD-r²SCAN": 0.55, "HISS": 0.56, "r²SCAN": 0.53}, "doubts_on_the_cross_section": "In HSE06 the capture releases over three times its relaxation energy, where one vibration gives far too little, and other routes usually take over.", "direct_multiphonon_cross_section_at_300_K_cm²": {"HSE06": "under 1e-24", "DD-r²SCAN": "under 1e-24", "HISS": "under 1e-24", "r²SCAN": "under 1e-24"}, "in_HSE06": {"coupling_eV_per_u½Å": 0.013, "coupling_taken_at": "Al_Hf–N_O(+1)", "Sommerfeld_factor_at_300_K": 0.0014}}, "agreement_between_methods": {"the_level_lies": {"in the gap's upper half": "HSE06, DD-r²SCAN, HISS and r²SCAN"}, "the_lower_barrier_on_the_curves_is": {"the electron's": "HSE06, DD-r²SCAN, HISS and r²SCAN"}, "the_electron's_capture_is": {"not inverted": "HSE06, DD-r²SCAN, HISS and r²SCAN"}, "the_hole's_capture_is": {"inverted": "HSE06, DD-r²SCAN, HISS and r²SCAN"}, "range_of_λ_among_the_hybrids_as_percent_of_its_mean": 14}, "atoms_in_HSE06": {"orbital_that_takes_the_carrier": "By Löwdin's projections at x = 0.5 and one k-point, which can make like atoms differ, it has 19% on Hf3 (mostly d), 18% on Hf2 (mostly d) and 18% on Hf5 (mostly d), and 40% on the half of the atoms that is furthest from the defect.", "bonds_and_near_distances_that_change_most_Å_from_+2_to_+1": ["Hf2–Hf5 3.34 → 3.20", "Hf2–Hf3 3.57 → 3.43", "O11–Hf4 2.247 → 2.108", "Hf3–Hf5 3.42 → 3.30", "Hf5–O15 2.126 → 2.190", "O13–Hf5 2.265 → 2.327", "Hf5–O16 2.021 → 2.077", "Hf2–O10 2.023 → 2.079", "Hf3–O14 2.108 → 2.163"], "columns": "atom | place at x = 0, in Å from the defect's middle | move to x = 1, in Å | moments at x = 0 and 1, in μB | Bader charges likewise", "nearest_atoms": ["Al1 | -1.40 0.15 -0.28 | 0.00 0.00 0.00 | 0.00 0.00 | 2.56 2.56", "N1 | 0.37 0.62 0.19 | -0.01 0.01 0.00 | 0.00 0.00 | -0.35 -0.35", "O1 | 0.68 1.64 -0.72 | 0.00 0.00 0.00 | 0.00 0.00 | -0.92 -0.92", "O2 | 0.24 1.19 1.50 | -0.01 0.02 0.00 | 0.00 0.00 | -0.93 -0.94", "O3 | -1.45 -1.15 -1.56 | 0.01 0.00 0.01 | 0.00 0.00 | -1.50 -1.51", "O4 | -2.27 1.39 0.80 | 0.00 0.00 -0.01 | 0.00 0.00 | -1.50 -1.51", "O5 | -1.80 -1.20 0.98 | 0.00 0.00 0.00 | 0.00 0.00 | -1.49 -1.50", "O6 | -1.81 1.31 -1.74 | 0.00 -0.01 0.00 | 0.00 0.00 | -1.50 -1.50", "Hf1 | 1.82 -0.04 2.03 | -0.02 0.01 0.01 | 0.00 0.01 | 2.73 2.72", "Hf2 | 2.31 -2.43 -0.71 | 0.07 -0.01 0.05 | 0.00 0.21 | 2.75 2.61", "O7 | 3.08 -1.24 0.89 | -0.04 0.04 0.01 | 0.00 0.02 | -1.42 -1.44", "O8 | 1.40 -1.50 -2.34 | 0.03 -0.01 0.02 | 0.00 0.00 | -1.36 -1.37", "O9 | 0.57 -1.53 2.60 | -0.01 0.00 0.00 | 0.00 0.00 | -1.37 -1.38", "O10 | 0.46 -3.26 -0.80 | 0.03 -0.05 -0.01 | 0.00 0.01 | -1.37 -1.37", "O11 | 2.90 -3.80 0.79 | -0.17 -0.07 0.05 | 0.00 0.06 | -1.41 -1.47", "Hf3 | 3.98 -2.73 2.42 | -0.02 0.01 -0.07 | 0.00 0.19 | 2.78 2.65", "Hf4 | 1.77 -5.32 2.00 | -0.01 -0.01 0.02 | 0.00 0.03 | 2.78 2.77", "O12 | 5.59 -3.40 -0.92 | 0.11 -0.06 -0.09 | 0.00 0.04 | -1.36 -1.37", "Hf5 | 4.46 -4.92 -0.16 | -0.03 0.09 0.02 | 0.00 0.21 | 2.77 2.63", "O13 | 3.35 -6.47 1.05 | -0.01 -0.02 0.01 | 0.00 0.00 | -1.40 -1.40", "O14 | 4.72 -3.38 4.29 | 0.00 -0.01 -0.02 | 0.00 0.00 | -1.35 -1.35", "O15 | 3.77 -6.34 -1.59 | -0.01 0.00 0.00 | 0.00 0.00 | -1.41 -1.41", "O16 | 6.13 -6.01 0.15 | -0.01 0.02 0.00 | 0.00 0.01 | -1.35 -1.36"]}, "curves_in_HSE06": {"columns": "x | Q in u½Å | the cell's energy in eV above its own minimum, of Al_Hf–N_O(+2) | of Al_Hf–N_O(+1). Brackets mark a point that the curve leaves out, as one charge's electrons are changing their state there or before it, and a dash one that wasn't obtained.", "points": ["-1.84 | -4.84 | 2.600 | (2.753)", "-1.35 | -3.54 | 1.398 | (1.582)", "-0.88 | -2.31 | 0.597 | (0.807)", "-0.42 | -1.11 | 0.138 | (0.366)", "0.00 | 0.00 | 0.000 | (0.224)", "0.25 | 0.66 | 0.049 | (0.200)", "0.50 | 1.31 | 0.198 | 0.122", "0.75 | 1.97 | 0.448 | 0.036", "1.00 | 2.63 | 0.801 | 0.000", "1.51 | 3.97 | 1.850 | 0.183", "1.91 | 5.02 | 2.988 | 0.618", "2.34 | 6.16 | 4.528 | 1.412", "2.79 | 7.33 | 6.458 | 2.610"]}, "host_crystal": {"primitive_cell_Å": ["5.1136 0.0000 -0.0068", "0.0000 5.1816 0.0000", "-0.8647 0.0000 5.2237"], "supercell_matrix": [[-1, 2, -1], [1, 2, 1], [2, -1, -1]], "nearest_image_Å": 12.4, "means_over_directions_in_r²SCAN": {"optical_permittivity": 4.55, "static_permittivity": 17.6, "mean_longitudinal_optical_phonon_meV": 83}, "masses_of_one_band_and_valley_in_HSE06": {"electron": {"density_of_states": 1.6, "harmonic_mean": 1.3}, "hole": {"density_of_states": 3.1, "harmonic_mean": 2.7}}}, "notes_on_the_results": {"notes_with_values_in_HSE06_unless_they_name_another_method": ["In Al_Hf–N_O(+2), N has left its site.", "This Al_Hf–N_O(+1) lies 2.69 eV above the lowest that was found at that charge, and so is metastable. The level between the two charges' lowest states is at 2.64 eV from the valence band's edge.", "In Al_Hf–N_O(+1), N has left its site.", "Al_Hf–N_O(+1) is never the lowest charge (a negative U), by at least 0.22 eV: +2 and -2 are equal at 2.43 eV from the valence band's edge, though their lowest states and its own aren't all on one kind of site.", "In HSE06, DD-r²SCAN and HISS the curves leave out one or more points at or between the minima, from where the energy or slope breaks from their trend, so barriers beyond that are less sure.", "The carrier lies on a few of the host's atoms, with much of it far from the defect. So this is probably the host's own polaron, held at most by the defect's charge and strain."]}, "run_times": ["HSE06 relaxation and search for lower electronic states in our DFT code, 4 runs (144 atoms): 31 to 56 s each on one H100.", "HSE06 in our DFT code: both charges' relaxations, the points of both curves, and the searches for lower electronic states (144 atoms): 224 s on one H100.", "HSE06 relaxation of the perfect supercell, and band edges in the primitive cell, in our DFT code (144 atoms): 19 s on one H200.", "HSE06 electron–phonon couplings with the band edges in our DFT code (144 atoms): 108 s on one H100.", "DD-r²SCAN in our DFT code: both charges' relaxations, the points of both curves, and the searches for lower electronic states (144 atoms): 324 s on one H100.", "DD-r²SCAN relaxation of the perfect supercell, and band edges in the primitive cell, in our DFT code (144 atoms): 17 s on one H200.", "HISS in our DFT code: both charges' relaxations, the points of both curves, and the searches for lower electronic states (144 atoms): 281 s on one H100.", "HISS relaxation of the perfect supercell, and band edges in the primitive cell, in our DFT code (144 atoms): 49 s on one H200.", "r²SCAN in our DFT code: both charges' relaxations, the points of both curves, and the searches for lower electronic states (144 atoms): 1,343 s on 32 vCPUs (AMD EPYC 9755).", "r²SCAN relaxation of the perfect supercell, and band edges in the primitive cell, in our DFT code (144 atoms): 20 s on 32 vCPUs (AMD EPYC)."]}